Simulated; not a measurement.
{"formula": "MgRu4Sn3", "space_group": "I4/mmm", "property": "Mössbauer parameters", "of": {"nucleus": "99Ru"}, "method": {"name": "r²SCAN", "program": "dft", "known_error": "In our tests its isomer shifts missed 11 measured ones by 0.06 mm/s on average, of a range of 1.9."}, "notes": ["The parameters are for atoms at rest. Velocities are for the γ ray of 89.4 keV. The coupling is eQVzz, for the excited level's tabulated quadrupole moment Q of +231 mb (Stone, IAEA, INDC(NDS)-0833, 2021).", "The isomer shift is against Ru metal, from the density at the nucleus by a straight line that is fitted to the measured shifts of 11 sites. Four of those are complex ions, which we calculated in salts of our own choice. We haven't compared this nucleus's calculated couplings with measured ones.", "Spin–orbit coupling is left out, which can move the gradients at and beside Sn. In our tests it moved some heavy elements' by next to nothing, and Bi's in Bi₂Se₃ by over half."], "caution": "The crystal's structure or ground state is in some doubt; see the notes after the results.", "structure": {"cell": {"a": 4.487, "c": 12.659}, "sites": [["Mg", "2a", 0, 0, 0], ["Ru", "8g", 0, 0.5, 0.1274], ["Sn", "2b", 0, 0, 0.5], ["Sn", "4e", 0, 0, 0.2451]], "relaxed_in": "r²SCAN", "starting_structure": "a calculated one from the Alexandria database"}, "values": {"sites": {"Ru": {"isomer_shift_mm_per_s": -0.72, "quadrupole_coupling_mm_per_s": 0.14, "Vzz_1e21_V_per_m2": 1.76, "asymmetry": 0.64, "Vzz_axis": "at right angles to c"}}}, "ground_state": {"method": "r²SCAN", "program": "dft", "energy_above_hull_meV_per_atom": 10, "magnetic_order": "none"}, "notes_on_the_results": {"notes": ["By Löwdin's projections, Ru's d orbitals hold 7.76 electrons, and dxy + dx²−y² − (dxz + dyz)/2 − dz² is +0.09, with z along the axis of Vzz. These counts move charge from anions to cations, so they compare only between sites with like neighbours, and to about 0.03 electron. A positive imbalance makes Vzz more positive, but uneven p orbitals, which aren't counted, often outweigh it.", "The remaining notes are on the crystal's structure and ground state.", "The crystal lies 10 meV per atom above another structure of this formula, one from our own calculations in space group R-3m."]}, "run_times": {"this_property": ["r²SCAN single point with electric field gradients (8 atoms, 3,087 k-points): 12 s on 16 vCPUs (AMD EPYC).", "r²SCAN single point with electric field gradients (8 atoms, 1,600 k-points): 20 s on 4 vCPUs (AMD EPYC).", "r²SCAN single point (8 atoms, 800 k-points): 20 s on 4 vCPUs (AMD EPYC).", "Together these used 5.9 vCPU-minutes."]}}